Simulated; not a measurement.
{"formula": "Zr2RhPd", "space_group": "Pmc2_1", "property": "relaxed structure and formation energy", "method": {"name": "r²SCAN", "program": "dft", "known_error": "On alloys and other crystals with few anions or none in our tests, it missed measured formation enthalpies by 0.05 eV per atom and volumes by 1.5% on average. Its competing phases and elements may have used one too. Put on one zero, their energies agreed within 0.13 meV per atom in nine of ten, but about one magnetic run in fifty ended in another state."}, "notes": ["A learned potential took the relaxation's first steps, and DFT finished it. No distortion of lower symmetry was looked for, except any that an order of spins or orbitals brings, so the crystal may be unstable against one.", "The hull is built from a list of measured and predicted phases of these elements, in the same method. Most of those were relaxed by a learned potential and then loosely by DFT, which in a few left the potential's cell as it was.", "In our tests the cohesive energies of 22 transition metals missed by 0.4 eV per atom on average, and a compound carries its elements' errors in proportion.", "The states at the Fermi level are averaged over about 0.1 eV.", "A label such as Zr1 counts that element's sites, in the structure's order.", "Our list of phases has no other structure of this formula, so none was compared."], "structure": {"cell": {"a": 4.413, "b": 5.414, "c": 6.206}, "sites": [["Zr", "2a", 0, 0.1174, 0], ["Zr", "2b", 0.5, 0.4047, 0.3503], ["Rh", "2a", 0, 0.4116, 0.6254], ["Pd", "2b", 0.5, 0.0859, 0.7164]], "relaxed_in": "r²SCAN", "before_relaxation": {"source": "a guess, made by putting other elements into another crystal's structure, and relaxing or resizing it with learned potentials", "space_group": "Pmc2_1", "cell": {"a": 4.461, "b": 5.336, "c": 6.268}, "sites": [["Zr", "2a", 0, 0.1175, 0], ["Zr", "2b", 0.5, 0.4004, 0.3576], ["Rh", "2a", 0, 0.417, 0.6326], ["Pd", "2b", 0.5, 0.0894, 0.7186]]}}, "values": {"formation_energy_eV_per_atom": -0.777, "energy_above_hull_meV_per_atom": 0, "cohesive_energy_eV_per_atom": 6.01, "band_gap_eV": 0.0, "states_at_fermi_level_per_eV_per_atom": 0.74, "unenhanced_sommerfeld_coefficient_mJ_per_K2_per_mol_of_atoms": 1.75, "density_g_per_cm3": 8.78, "volume_Å3_per_atom": 18.53, "magnetic_order": "none", "dimensions_of_bonding": 3, "is_polar": true, "nearest_neighbours_Å": {"Zr–Rh": 2.67, "Zr–Pd": 2.78}, "neighbours": {"Zr1": "3 Rh (1 at 2.67, 1 at 2.82 and 1 at 2.97 Å), 4 Pd (2 at 2.81 and 2 at 2.83 Å) and 8 Zr at 3.35 to 3.70 Å", "Zr2": "3 Pd (1 at 2.78, 1 at 2.85 and 1 at 2.88 Å), 4 Rh at 2.79 Å and 8 Zr at 3.27 to 3.70 Å", "Rh": "7 Zr at 2.67 to 2.97 Å, 2 Pd at 2.88 Å and 2 Rh at 3.25 Å", "Pd": "7 Zr at 2.78 to 2.88 Å, 2 Rh at 2.88 Å and 2 Pd at 3.24 Å"}, "lowest_mixture_of_other_formulas": [{"formula": "Zr4Rh3Pd", "space_group": "Pm", "share_of_atoms": 0.667, "formation_energy_eV_per_atom": -0.823, "structure_is_by_analogy": true}, {"formula": "ZrPd", "space_group": "Cmcm", "share_of_atoms": 0.333, "formation_energy_eV_per_atom": -0.68, "structure_is_from": "the Materials Project"}], "energy_above_that_mixture_meV_per_atom": -2}, "notes_on_the_results": {"notes": ["The formation energy is relative to ω-Zr (lower in r²SCAN than its usual form), fcc Rh and fcc Pd (ferromagnetic in r²SCAN, unlike the real metal; the moments lower it by about 10 meV per atom).", "The relaxed crystal is itself among the listed phases, one built by analogy with a form of RhPdGe₂.", "No lower state came from starting with parallel or opposed spins."]}, "run_times": {"relaxation_and_ground_state": ["The learned potential PET-MAD, first guess at the structure, which DFT may not use (8 atoms): 14 s on 4 vCPUs (AMD EPYC).", "r²SCAN single point, 10 runs (8 atoms): from 12 s (240 k-points, light settings) to 50 s (240 k-points, spin-polarised, light settings) on 4 vCPUs (AMD EPYC), summing to 4.7 min.", "r²SCAN single point, 2 runs (16 atoms, 120 k-points, spin-polarised, light settings): 25 to 35 s each on 16 vCPUs (AMD EPYC).", "r²SCAN relaxation (8 atoms, 240 k-points, 7 steps): 15 s on 16 vCPUs (AMD EPYC).", "r²SCAN single point with band energies (8 atoms, 300 k-points, bands at 270 k-points): 20 s on 16 vCPUs (AMD EPYC).", "Together these used 45 vCPU-minutes."]}}